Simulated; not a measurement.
{"formula": "Sc5Bi3", "space_group": "P6_3/mcm", "property": "orbital make-up of the electronic states", "method": {"name": "r²SCAN, with Löwdin's projections of the states", "program": "our DFT code", "known_error": "In our tests on 61 crystals, our DFT code and VASP agreed within 0.05 eV on a centre and 1 point on a share nine times in ten, but another choice of orbitals often changes a share by 10 to 60% of itself, and typically moves a centre by 0.1 eV, or by 0.3 for an early metal's d and 0.7 for a metal's p."}, "notes": ["Our DFT code projects the states on free atoms' orbitals, made orthogonal by Löwdin's method, and our own script averages over energy, so counts and shares are approximate.", "A shell's centre is the mean energy of the middle 80% of its filled states, over all its element's atoms, and its marks are the means around their 10% and 90% points. Its count includes its share of the bonds, so a formally empty shell has one too.", "Energies are from the Fermi level, and states are counted down to −17 eV. A shell may have gaps between its marks, so its centre is a mean and needn't be a level. Weight in a distant band can pull a mark far out, and the centre too.", "Densities of states are of both spins, and are converged to about 5%, except beside narrow peaks and in dips. Those at the Fermi level are averaged over about 0.1 eV, so beside a steep edge they take in its tail.", "The rest of the states lies in shells that aren't named, such as most elements' outer s, or in no orbital, as between the atoms. Most metals' empty p shells aren't projected on, so their neighbours' counts and shares take in part of that weight.", "The d shell of Sc is wide enough to take in part of the neighbours' states, so its weight in the filled states and at the Fermi level can be too high.", "These states are calculated without spin–orbit coupling, which would split Bi 6p.", "The remaining notes are on the crystal's structure and ground state.", "r²SCAN can give a metal moments that are too large, or that the real one lacks, and can choose the wrong order."], "caution": "The crystal's structure or ground state is in some doubt; see the notes after the results.", "values": {"filled_shells": {"Sc 3d": {"electrons_per_atom": 2.0, "centre_eV": -1.61, "lower_mark_eV": -5.3, "upper_mark_eV": -0.2}, "Bi 6s": {"electrons_per_atom": 1.6, "centre_eV": -11.79, "lower_mark_eV": -12.5, "upper_mark_eV": -10.0}, "Bi 6p": {"electrons_per_atom": 3.9, "centre_eV": -3.45, "lower_mark_eV": -5.1, "upper_mark_eV": -1.9}}, "states_at_the_fermi_level_per_eV_per_atom": 0.62, "mean_states_per_eV_per_atom_in_ranges_from_the_fermi_level": {"−1.5 to 0 eV": 0.51, "−0.3 to 0 eV": 0.67, "0 to 0.3 eV": 0.65, "0 to 1.5 eV": 1.0}, "shares_at_the_fermi_level_percent": {"Sc 3d": 88, "Bi 6p": 3, "the rest": 8}, "states_at_the_fermi_level_per_eV_per_atom_of_its_element": {"Sc 3d": 0.87, "Bi 6s": 0.004, "Bi 6p": 0.052}}, "structure": {"cell": {"a": 8.642, "c": 6.017}, "sites": [["Sc", "4d", "1/3", "2/3", 0], ["Sc", "6g", 0.2432, 0, 0.25], ["Bi", "6g", 0.6138, 0, 0.25]], "relaxed_in": "r²SCAN", "starting_structure": "a calculated one from the Alexandria database"}, "ground_state": {"method": "r²SCAN", "program": "our DFT code", "energy_above_hull_meV_per_atom": 23, "magnetic_order": "ferromagnetic", "kind_of_order_is_decided_in_this_method": false}, "notes_on_the_results": {"notes": ["Within 1.5 eV of the Fermi level the density of states, per eV and atom and averaged over about 0.1 eV, is highest (1.54) at +0.80 eV. Within 1.5 eV of the Fermi level it is lowest (0.11) at −1.35 eV.", "The remaining notes are on the crystal's structure and ground state.", "The crystal lies 23 meV per atom above another structure of this formula, one from the Materials Project in space group Pnma.", "The magnetic order is undecided, since the lowest states are too close to rank with confidence."]}, "run_times": {"this_property": ["Our DFT code, r²SCAN single point with density of states (16 atoms, 150 k-points, 891-point k-mesh for the density of states, spin-polarised): 1.8 min on 16 vCPUs (Intel Xeon)."]}}